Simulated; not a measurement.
{"formula": "Cd2Ta2O7", "space_group": "Fd-3m", "property": "electric field gradients and quadrupole couplings", "method": {"name": "r²SCAN", "program": "dft", "known_error": "In our tests on 74 crystals, 83 quadrupole couplings of various elements lay typically 10% from the measured ones, and within 25% four times in five, though small ones can be far off."}, "notes": ["The gradients are for atoms at rest. Vzz is the tensor's principal value of largest size. A coupling is the size of eQVzz/h, for the isotope's tabulated quadrupole moment Q (Stone, IAEA, INDC(NDS)-0833, 2021). A site's number counts its element's sites in the structure's order.", "Spin–orbit coupling is left out, which can move the gradients at and beside Ta. In our tests it moved some heavy elements' by next to nothing, and Bi's in Bi₂Se₃ by over half.", "The remaining notes are on the crystal's structure and ground state.", "The gap in r²SCAN is typically 20 to 30% too narrow, by our tests."], "values": {"sites": {"Cd": {"Vzz_1e21_V_per_m2": -16.7, "asymmetry": 0.0}, "Ta": {"Vzz_1e21_V_per_m2": 7.89, "asymmetry": 0.0, "isotope": "181Ta", "quadrupole_coupling_size_MHz": 605, "highest_NQR_line_MHz": 130}, "O1": {"Vzz_1e21_V_per_m2": 0.0}, "O2": {"Vzz_1e21_V_per_m2": -0.58, "asymmetry": 0.43, "Vzz_axis": "along ⟨110⟩", "isotope": "17O", "quadrupole_coupling_size_MHz": 0.358, "highest_NQR_line_MHz": 0.104}}}, "structure": {"origin_choice": 2, "cell": {"a": 10.391}, "sites": [["Cd", "16c", 0, 0, 0], ["Ta", "16d", 0.5, 0.5, 0.5], ["O", "8a", 0.125, 0.125, 0.125], ["O", "48f", 0.4321, 0.125, 0.125]], "relaxed_in": "r²SCAN", "starting_structure": "a measured one from the Crystallography Open Database"}, "ground_state": {"method": "r²SCAN", "program": "dft", "energy_above_hull_meV_per_atom": 0, "magnetic_order": "none"}, "notes_on_the_results": {"notes": ["By Löwdin's projections, O2's p orbital along the axis of Vzz holds 1.70 electrons, and the two across it 1.67 each on average. These counts move charge from anions to cations, so they compare only between sites with like neighbours, and to about 0.03 electron. In our tests an imbalance of under 0.2 electron followed the gradient poorly."]}, "run_times": {"this_property": ["r²SCAN single point with electric field gradients (22 atoms, 5×5×5 k-mesh): 10 s on 4 vCPUs (AMD EPYC).", "r²SCAN single point (22 atoms, 5×5×5 k-mesh): 11 s on 4 vCPUs (AMD EPYC).", "Together these used 84 vCPU-seconds."]}}